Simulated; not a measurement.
{"formula": "Ni4Rh", "space_group": "I4/m", "property": "magnetocrystalline anisotropy and orbital moments", "method": {"name": "r²SCAN with spin–orbit coupling, in the projected form, by second variation, summed by tetrahedra, without the spins' canting", "program": "dft", "known_error": "On 20 ferromagnetic metals in our tests, given their measured structures and orders, it had the measured easy direction for 16 and the anisotropy constant within a factor of two for 10, but another order can reverse its sign. r²SCAN has no unique form for spins that can tilt. On 60 random magnets with small cells, in the DFT code but with smearing, older PAW data and coarser k-meshes, the spin–orbit part in its multicollinear form, which we trust less, differed from the projected form's by a median of 21%, and had the other sign for 6."}, "notes": ["The anisotropy is for 0 K, and includes the dipolar energy. We haven't tested the orbital moments against measurements.", "The remaining notes are on the crystal's structure and ground state.", "r²SCAN can give a metal moments that are too large, or that the real one lacks, and can choose the wrong order."], "caution": "The crystal's structure or ground state is in some doubt; see the notes after the results.", "structure": {"cell": {"a": 5.64, "c": 3.554}, "sites": [["Ni", "8h", 0.1958, 0.4017, 0], ["Rh", "2a", 0, 0, 0]], "relaxed_in": "r²SCAN", "starting_structure": "a calculated one from the Alexandria database"}, "values": {"anisotropy_constant_MJ_per_m3": -0.089, "anisotropy_energy_meV_per_magnetic_atom": -0.0063, "easy_plane_at_right_angles_to": "c", "direction_is_clear_of_the_k_point_error": true, "field_that_turns_it_out_of_the_plane_T": 0.27, "spin_magnetisation_T": 0.82, "orbital_moments_μB": {"spins along c": {"Ni": 0.057, "Rh": 0.058}, "spins along a": {"Ni": 0.057, "Rh": 0.052}}}, "ground_state": {"method": "r²SCAN", "program": "dft", "energy_above_hull_meV_per_atom": 0, "magnetic_order": "ferromagnetic"}, "notes_on_the_results": {"notes": ["Spin–orbit coupling is added to the collinear state by second variation. In r²SCAN the spin moments within atomic spheres are Ni 0.88, Rh 0.80 μB. The magnetic atoms are taken to be those of Ni and Rh.", "The spins lie in the plane at right angles to c. Along c they cost 0.0063 meV per magnetic atom more, so K = −0.089 MJ/m³, to within about 0.043 from the k-points and how they are summed.", "In meV per magnetic atom, the energy along a less that along c is made of −0.0074 from spin–orbit coupling in second variation with smearing, +0.0010 from removing the smearing and +0.0000 from the dipolar fields between the atoms (without a sample's shape). Half the change in each element's spin–orbit energy is Ni +0.0009, Rh −0.0060. That splits what two elements cause together equally between them, and would add up to the first part if second order were exact.", "Orbital moments are means over a site's atoms, projected on orthogonalised (Löwdin) atomic orbitals, in second variation, and positive where parallel to the atom's spin.", "As a magnet it has no easy axis, and so no magnetic hardness.", "The dipolar part is summed over the spin density of the run without spin–orbit coupling. It leaves out each atom's field on itself, taking an atom to be all the points that lie nearest to it.", "In its projected form, r²SCAN sees the spin density only along the direction that is being tested, so a tilt of the spins away from that direction has no exchange field. Symmetry lets the spins cant when they lie along some of these directions. The projected form leaves out the energy of that canting, which can exceed the whole anisotropy, and reverse its sign.", "The finest k-mesh has 9,720 points. The directions' energies are summed on it by tetrahedra, which have no smearing but converge more slowly with the k-mesh. The density, the spin and orbital moments and the elements' shares have a Gaussian smearing of 0.1 eV. The PAW data and the cutoff, of 528 eV, are the defaults of the DFT code.", "The remaining notes are on the crystal's structure and ground state.", "The ground state leaves out spin–orbit coupling, which is strong on Rh, and can change or remove the moments, and with them the order and any gap."]}, "run_times": {"this_property": ["r²SCAN single point (5 atoms, 1,215 k-points, spin-polarised): 23 s on 4 vCPUs (Intel Xeon).", "NumPy and SciPy, dipolar sum over the spin density: 2 s on 4 vCPUs (Intel Xeon).", "r²SCAN single point with force-theorem magnetic anisotropy, continued from the converged state (5 atoms, 1,215 k-points, 9,720-point k-mesh for the non-self-consistent bands, spin-polarised): 3.8 min on 4 vCPUs (Intel Xeon).", "Together these used 17 vCPU-minutes."]}}